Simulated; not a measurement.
{"formula": "LiMnO4", "space_group": "Cmcm", "property": "band gap", "method": {"name": "HSE06, without phonons or spin–orbit coupling, but for the values that name the coupling", "program": "dft", "known_error": "In our tests on eight compounds of Cr, Fe, Co or Ni without moments, HSE06's gap was always wider than the measured one, by 0.5 to 2.3 eV, about as much as it lay above plain r²SCAN's."}, "notes": ["Coordinates of k are in the reciprocal axes of the conventional cell."], "values": {"band_gap_eV": 2.64, "gap_type": "indirect", "valence_top_at": "Γ", "conduction_bottom_at": "zone-boundary point k = (0, 1, 0)", "least_direct_gap_eV": 2.7, "least_direct_gap_at": "zone-boundary point k = (0, 1, 0)", "band_gap_with_spin_orbit_eV": 2.64}, "structure": {"cell": {"a": 5.464, "b": 8.282, "c": 6.301}, "sites": [["Li", "4a", 0, 0, 0], ["Mn", "4c", 0, 0.3581, 0.25], ["O", "8f", 0, 0.2484, 0.0447], ["O", "8g", 0.2409, 0.4702, 0.25]], "relaxed_in": "r²SCAN", "starting_structure": "a measured one from the Crystallography Open Database"}, "ground_state": {"method": "r²SCAN", "program": "dft", "energy_above_hull_meV_per_atom": 146, "band_gap_eV": 1.68, "magnetic_order": "none"}, "notes_on_the_results": {"notes": ["Spin–orbit coupling doesn't change the gap in r²SCAN on this structure, and so is taken not to change HSE06's."]}, "run_times": {"this_property": ["HSE06 single point with band energies (12 atoms, 84 k-points, bands at 4 k-points): 22 s on 16 vCPUs (AMD EPYC).", "r²SCAN+SOC single point with band energies (12 atoms, 60 k-points, with a search for the band edges over many further k-points): 12 s on 16 vCPUs (AMD EPYC).", "Together these used 9.1 vCPU-minutes.", "Of these, the runs added for a study of the band edges with spin–orbit coupling (methods run: r²SCAN+SOC) used 3.2 vCPU-minutes.", "A calculation may also rest on runs that weren't added for it."]}}